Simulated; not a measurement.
{"formula": "SrPtIn5", "space_group": "P4/mmm", "property": "plasma frequency and Fermi velocity", "method": {"name": "r²SCAN", "program": "The DFT code and BoltzTraP2 26.3.1", "known_error": "In our tests on 28 metals, its plasma frequencies missed the measured ones by 13% in the median and were mostly too high, most of all in the magnets Fe and FeSn, at 1.7 and 2.6 times the measured."}, "notes": ["BoltzTraP2 interpolated the bands from 292 irreducible k-points. The sums over the Fermi surface are at 300 K, without spin–orbit coupling. The plasma frequency is Drude's, unscreened. All electrons are taken to have one mean free path λ, which isn't calculated. Correlations that make electrons heavier are left out."], "values": {"plasma_frequency_eV": 5.42, "rms_fermi_velocity_1e5_m_per_s": 9.5, "resistivity_times_mean_free_path_1e-16_ohm_m2": 16.9, "lowest_plasma_frequency_eV": 5.0, "highest_plasma_frequency_eV": 5.62, "resistivity_times_mean_free_path_along_best_axis_1e-16_ohm_m2": 15.7, "resistivity_times_mean_free_path_along_worst_axis_1e-16_ohm_m2": 19.9}, "structure": {"cell": {"a": 4.772, "c": 7.642}, "sites": [["Sr", "1a", 0, 0, 0], ["Pt", "1b", 0, 0, 0.5], ["In", "1c", 0.5, 0.5, 0], ["In", "4i", 0, 0.5, 0.304]], "relaxed_in": "r²SCAN", "starting_structure": "a calculated one from the Alexandria database"}, "ground_state": {"method": "r²SCAN", "program": "dft", "energy_above_hull_meV_per_atom": 43, "magnetic_order": "none"}, "notes_on_the_results": {"notes": ["The plasma frequency is 5.62 eV in the ab plane and 5.00 along c, with a root mean square of 5.42. On their own k-mesh, these sums have 0.31 states per eV and atom at the Fermi level.", "The resistivity times λ is 15.7 × 10⁻¹⁶ Ω m² in the ab plane and 19.9 along c, with a harmonic mean of 16.9."]}, "run_times": {"this_property": ["r²SCAN single point with band energies, 2 runs (7 atoms, 256 k-points): 13 s (bands at 50 k-points) and 13 s (bands at 126 k-points) on 4 vCPUs (AMD EPYC).", "r²SCAN single point with band energies, 3 runs (7 atoms, 256 k-points): from 9 s (bands at 292 k-points) to 11 s (bands at 320 k-points) on 16 vCPUs (AMD EPYC), summing to 31 s.", "BoltzTraP2, band interpolation and Boltzmann transport, 3 runs (7 atoms, 5 bands): from 9 s (50 irreducible k-points) to 13 s (292 irreducible k-points) on 4 vCPUs (AMD EPYC), summing to 33 s.", "Together these used 12 vCPU-minutes."]}}